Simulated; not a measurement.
{"formula": "Al2Si4O11", "space_group": "P-1", "property": "point defect", "of": {"defect": "Al on Si's site", "site": ["Si", "2i", 0.4129, 0.137, 0.2993]}, "method": {"name": "r²SCAN+rVV10 supercell at one k-point, searched from several starting structures in PBEsol, relaxed in VASP, given its energies by single points in our DFT code, corrected for its size, and set against HSE06's band edges", "program": "VASP 6.6.1 for the supercells' structures, with our DFT code for their energies, our DFT code for the band edges and the permittivity, and pydefect 0.10.1 for the correction", "known_error": "This sort of defect wasn't checked systematically, but donors' levels deeper than 0.1 eV were 0.4 eV from measured ones on average, and anion vacancies' 0.6 eV, and localised holes were up to 0.8 eV too deep; formation energies were 0.5 eV off for Schottky and Frenkel pairs, nearly all in halides, and a like calculation of neutral oxygen vacancies was 0.8 eV off. All those tests but the oxygen vacancies' had VASP's energies for the supercells, and not our DFT code's. The cells weren't relaxed again in our DFT code, which would usually change the energies only slightly. A capture's relaxation and emission peak are more sensitive to that."}, "notes": ["The remaining notes are on the crystal's structure and ground state.", "The gap in r²SCAN+rVV10 is typically 20 to 30% too narrow, by our tests."], "caution": "Some of these results are doubtful; see the notes after them.", "structure": {"cell": {"a": 5.182, "b": 5.189, "c": 9.364, "alpha": 85.86, "beta": 79.27, "gamma": 61.36}, "sites": [["Al", "2i", 0.1879, 0.1873, -0.0002], ["Si", "2i", 0.2324, 0.5103, 0.7021], ["Si", "2i", 0.4129, 0.137, 0.2993], ["O", "1a", 0, 0, 0], ["O", "2i", 0.0613, 0.2812, 0.3687], ["O", "2i", 0.1163, 0.4895, 0.8749], ["O", "2i", 0.3998, 0.1813, 0.6319], ["O", "2i", 0.461, 0.6432, 0.6755], ["O", "2i", 0.449, 0.0757, 0.1259]], "relaxed_in": "r²SCAN+rVV10", "starting_structure": "a measured one from the Crystallography Open Database"}, "values": {"host_band_gap_eV": 6.12, "stable_charges": [0, -1], "further_charges_may_be_stable": true, "transition_levels": [{"charges": "0/-1", "above_valence_band_eV": 2.08, "below_conduction_band_eV": 4.04, "kind": "hole localised at the defect"}], "formation_energy_with_fermi_level_at_valence_band_top_eV": {"0": 0.83, "-1": 2.9}, "formation_energy_with_fermi_level_in_mid_gap_eV": -0.15, "growth_for_these_energies": {"favours_the_defect": "most", "chemical_potentials_from_elements_at_0_K_eV": {"Al": -6.83, "Si": -6.96}, "in_equilibrium_with": ["the phases into which the crystal would decompose, in its place", "O₂ gas at 1000 K and 1 bar", "solid Al₂SiO₅ from the Materials Project"]}, "opposite_growth": {"chemical_potentials_from_elements_at_0_K_eV": {"Al": -1.6, "Si": 0.0}, "in_equilibrium_with": ["the phases into which the crystal would decompose, in its place", "elemental Si", "solid SiO₂ from the Materials Project"], "adds_to_formation_energy_eV": 1.74}, "unpaired_electrons": {"0": 1, "-1": 0}, "capture_of_a_carrier": {"charge_before": 0, "captures": "electron", "zero_phonon_line_eV": 4.04, "relaxation_energy_eV": 1.28, "mean_phonon_energy_meV": 79, "huang_rhys_factor": 16.2, "classical_barrier_to_nonradiative_capture_eV": 1.49, "emission_peak_if_radiative_eV": 2.76, "emission_width_at_300_K_eV": 0.78}}, "ground_state": {"method": "r²SCAN+rVV10", "program": "our DFT code", "energy_above_hull_meV_per_atom": 56, "magnetic_order": "none"}, "notes_on_the_results": {"notes": ["Charges from +1 to −1 were calculated, in a supercell of 68 atoms whose images lie 10.4 Å apart. There, at one mean-value k-point, away from Γ, VASP relaxed eight defect structures with PBEsol, and then, with r²SCAN+rVV10, the best at each charge that the defect held. A relaxation stops, often at its first step in the second functional, once it is predicted to gain under 4 meV more in the first or 8 meV in the second, and that gain is counted. One that runs out of steps may have up to 50 meV left. The size correction (after Kumagai and Oba) uses a static permittivity of 4.1 to 5.8 by axis. Of two sites it is on the one that is lowest at a charge of −1, by 0.06 eV in PBEsol. Its other charges were started only there, and on another site its levels may differ.", "Aligned by the mean electrostatic potential, HSE06's valence-band top lies 0.84 eV below r²SCAN+rVV10's, and its conduction-band bottom 0.44 eV above r²SCAN+rVV10's, whose gap is 4.84 eV with the supercell's settings. Unless it is said below, a deep level stays put while those edges move, so its depth changes by that edge's shift.", "The formation energies and levels are from single points in our DFT code with r²SCAN+rVV10, at the same k-point, on the structures that VASP relaxed: the perfect cell's and the defect's at charges of 0 and −1, and also as the trapped hole distorts it. The elements' energies are our DFT code's too, as the chemical potentials are. The structures, the spins, the orbitals that decide which states count and the relaxation that follows a capture are VASP's. So are r²SCAN's own gap and band edges above, and the energy by which the perfect crystal traps a carrier, which therefore compares only roughly with the energies here. Any other structure's energy is VASP's, plus the two codes' difference at the nearest of those charges.", "At the level (0/−1) the hole is localised on a single O (one with 2 Al neighbours). Its energy is taken from the orbital that it empties, in the distorted cell with that orbital filled, since r²SCAN would spread it out, and moves with the valence-band top from r²SCAN to HSE06. It isn't known whether the defect can turn positive, since no starting structure put a second hole into the first one's distortion.", "At a charge of −1, it has 4 O at 1.72 to 1.77 Å, where Si had 4 O at 1.61 to 1.64 Å. At a charge of 0 the defect has the localised hole. 85% of its orbital is on one O. The O's 2 bonds to Al, of 1.68 Å, lengthen by 0.11 Å.", "These energies put the crystal 56 meV per atom above its competing phases of other formulas, so it is taken as level with them, which narrows the chemical potentials' range or fixes them.", "At a charge of 0 the defect can capture an electron from the conduction-band bottom, which frees 4.04 eV. The atoms then move, by 1.7 amu^½ Å in mass-weighted distance, and give 1.28 eV to phonons, so the emission peaks at 2.76 eV. Of that relaxation, 0.41 eV is the correction for the cell's size, mostly for the ions' polarisation beyond it. The motion and its forces are only those within the cell. By the forces that set off that motion, the phonons' mean energy is 79 meV, and so the Huang–Rhys factor is 16. That makes the band 0.75 eV wide at half its height in the cold, and 0.78 eV at 300 K. The two states' parabolas cross 1.5 eV up, which is the classical barrier to capture without light. Any error in HSE06's gap passes into these energies. Stiff modes rule the phonons' mean energy, so the Huang–Rhys factor is a lower bound. In our tests in GaN, this method's emission peaks were 0.15 to 0.9 eV too low.", "By this method a hole also traps itself in the perfect crystal, by 1.14 eV, so no more than the rest of its depth binds it to the defect.", "O₂ is taken as no richer than at 1000 K and 1 bar, and all else is at 0 K. With the Fermi level less than 3.21 eV below the conduction-band bottom its energy is below zero, so it would form until it had pushed the Fermi level back. No growth is in equilibrium with so unstable a crystal. Its own atoms' chemical potentials are on average 0.06 eV higher than those that are used, and one element's may be several times that, which would shift the formation energies, but not the levels.", "Only the nearest neighbours are listed, so longer bonds may be left out. HSE06 often makes so wide a gap too narrow, by a few tenths of an eV or, in the widest, by over 2 eV, so levels may lie further from one edge or both than is given, and one just inside the true gap may be missed. The edges' error also passes into the formation energies of charged states, and of those with a shallow or localised carrier."]}, "run_times": {"this_property": ["Our DFT code, r²SCAN single point (17 atoms, 60 k-points): 8 s on 4 vCPUs (AMD EPYC).", "Our DFT code, r²SCAN single point (17 atoms, 196 k-points): 7 s on 16 vCPUs (AMD EPYC).", "Our DFT code, r²SCAN single point with band energies, 2 runs (17 atoms): 7 s (60 k-points, bands at 132 k-points) and 7 s (108 k-points, bands at 4 k-points) on 16 vCPUs (AMD EPYC).", "Our DFT code, r²SCAN single point with band energies (17 atoms, 60 k-points, bands at 7 k-points): 7 s on 4 vCPUs (AMD EPYC).", "Our DFT code, HSE06 single point with band energies (17 atoms, 30 k-points, bands at 1 k-point): 54 s on 16 vCPUs (AMD EPYC).", "Our DFT code, r²SCAN DFPT Γ-point phonons, permittivity and Born charges with their ground state (17 atoms, 60 k-points, further k-points of its own for the field's response): 27 s on 16 vCPUs (AMD EPYC).", "pydefect, finite-size charge corrections, 16 runs: 2 to 4 s each on 4 vCPUs (AMD EPYC), summing to 42 s.", "Our DFT code, r²SCAN+rVV10 single point, 4 runs (68 atoms, 1 k-point): from 35 s to 75 s (spin-polarised) on 4 vCPUs (Intel Xeon), summing to 3.0 min.", "Our DFT code, r²SCAN+rVV10 single point with band energies, 2 runs (17 atoms, 108 k-points): 37 s (bands at 4 k-points) and 42 s (bands at 14 k-points) on 4 vCPUs (Intel Xeon).", "Its runs, timed or not, include those on the perfect crystal, and any on an element, but not those behind its hull of competing phases."]}}